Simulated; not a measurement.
{"formula": "La4CoIn12", "space_group": "Im-3m", "property": "relaxed structure and formation energy", "method": {"name": "r²SCAN", "program": "dft", "known_error": "On magnetic metals in our tests, it missed measured formation enthalpies by 0.08 eV per atom and volumes by 2% on average. Its competing phases and elements may have used any of our builds. Put on one zero, their energies agreed within 0.13 meV per atom in nine of ten, but about one magnetic run in fifty ended in another state."}, "notes": ["A learned potential took the relaxation's first steps, and DFT finished it. No distortion of lower symmetry was looked for, except any that an order of spins or orbitals brings, so the crystal may be unstable against one.", "The hull is built from a list of measured and predicted phases of these elements, in the same method. Most of those were relaxed by a learned potential and then loosely by DFT, which in a few left the potential's cell as it was.", "In our tests the cohesive energies of 22 transition metals missed by 0.4 eV per atom on average, and a compound carries its elements' errors in proportion.", "The states at the Fermi level are averaged over about 0.1 eV.", "A label such as In1 counts that element's sites, in the structure's order.", "The formation energy is relative to double hcp La, ferromagnetic fcc Co (lower in r²SCAN than its usual form) and tetragonal In.", "Our list of phases has no other structure of this formula, so none was compared.", "r²SCAN puts the magnetic metals Cr, Fe and Co too low in energy beside many of their compounds, so one that has been made can seem unstable, most of all where that element is among its competing phases. In our tests, the formation energies of CoSb, Co₂P, Zr₂Co, HfCo₂, FeGe, FeSi and Cr₃Si lay about 0.1 to 0.2 eV per atom above measured ones, but those of Pt's alloys with Cr or Fe (CrPt₃, FePt, FePt₃ and Fe₃Pt) lay about as far below."], "caution": "Some of these results are doubtful; see the notes after them.", "values": {"formation_energy_eV_per_atom": -0.533, "energy_above_hull_meV_per_atom": 30, "cohesive_energy_eV_per_atom": 3.43, "band_gap_eV": 0.0, "states_at_fermi_level_per_eV_per_atom": 0.41, "unenhanced_sommerfeld_coefficient_mJ_per_K2_per_mol_of_atoms": 0.96, "density_g_per_cm3": 7.62, "volume_Å3_per_atom": 25.55, "magnetic_order": "antiferromagnetic", "kind_of_order_is_decided_in_this_method": true, "net_moment_μB_per_formula_unit": 0.0, "dimensions_of_bonding": 3, "is_polar": false, "nearest_neighbours_Å": {"Co–In": 2.61, "In–In": 3.22, "La–In": 3.37}, "neighbours": {"La": "12 In (6 at 3.37 and 6 at 3.38 Å) [cuboctahedron]", "Co": "6 In at 2.61 Å [octahedron]", "In1": "8 In (4 at 3.22 and 4 at 3.37 Å) and 4 La at 3.37 Å [cuboctahedron]", "In2": "1 Co at 2.61 Å, 4 In at 3.22 Å and 4 La at 3.38 Å"}, "lowest_mixture_of_other_formulas": [{"formula": "LaIn3", "space_group": "P6_3/mmc", "share_of_atoms": 0.941, "formation_energy_eV_per_atom": -0.598, "structure_is_by_analogy": true}, {"formula": "Co", "share_of_atoms": 0.059}], "energy_above_that_mixture_meV_per_atom": 30}, "structure": {"cell": {"a": 9.542}, "sites": [["La", "8c", 0.25, 0.25, 0.25], ["Co", "2a", 0, 0, 0], ["In", "12d", 0.25, 0, 0.5], ["In", "12e", 0.274, 0, 0]], "relaxed_in": "r²SCAN", "before_relaxation": {"source": "a calculated one from the Alexandria database", "space_group": "Im-3m", "cell": {"a": 9.577}, "sites": [["La", "8c", 0.25, 0.25, 0.25], ["Co", "2a", 0, 0, 0], ["In", "12d", 0.25, 0, 0.5], ["In", "12e", 0.2731, 0, 0]]}}, "notes_on_the_results": {"notes": ["The relaxed crystal is itself among the listed phases, one from Alexandria.", "Only some starts reach its moments, and DFT often gives such a metal moments that the real one lacks, so this one's may not be real.", "In its magnetic order, a distortion shifts atoms by up to 0.01 Å, which is averaged out in the structure that is given."]}, "run_times": {"relaxation_and_ground_state": ["The learned potential PET-OMat, first guess at the structure, which DFT may not use (17 atoms): 11 s on 4 vCPUs (AMD EPYC).", "r²SCAN single point, 7 runs (17 atoms): from 12 s (5×5×5 k-mesh, light settings) to 26 s (5×5×5 k-mesh, spin-polarised, light settings) on 4 vCPUs (AMD EPYC), summing to 2.1 min.", "r²SCAN single point, 4 runs: from 11 s (17 atoms, 8×8×8 k-mesh) to 2.0 min (34 atoms, 256 k-points, spin-polarised) on 16 vCPUs (AMD EPYC), summing to 3.1 min.", "r²SCAN relaxation, 3 runs: from 8 s (17 atoms, 5×5×5 k-mesh, 4 steps) to 48 s (34 atoms, 48 k-points, spin-polarised, 4 steps) on 16 vCPUs (AMD EPYC), summing to 65 s.", "r²SCAN single point with band energies (34 atoms, 256 k-points, bands at 55 k-points, spin-polarised): 3.0 min on 16 vCPUs (AMD EPYC).", "Together these used 2.1 vCPU-hours."]}}